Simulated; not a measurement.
{"formula": "CaLa2Co", "space_group": "R3m", "property": "a calculation that gave no result", "of": {"calculation": "magnetocrystalline anisotropy", "settings": {"functional": "r2SCAN", "self-consistent": false}}, "method": {"name": "magnetocrystalline anisotropy, for the crystal as relaxed in r²SCAN", "program": "dft"}, "notes": ["The remaining notes are on the crystal's structure and ground state.", "r²SCAN puts the magnetic metals Cr, Fe and Co too low in energy beside many of their compounds, so one that has been made can seem unstable, most of all where that element is among its competing phases."], "caution": "The crystal's structure or ground state is in some doubt; see the notes after the results.", "structure": {"cell": {"a": 4.025, "c": 29.563}, "sites": [["Ca", "3a", 0, 0, 0], ["La", "3a", 0, 0, 0.2185], ["La", "3a", 0, 0, 0.4515], ["Co", "3a", 0, 0, 0.8358]], "relaxed_in": "r²SCAN", "starting_structure": "a calculated one from the Alexandria database"}, "ground_state": {"method": "r²SCAN", "program": "dft", "energy_above_hull_meV_per_atom": 82, "magnetic_order": "ferromagnetic", "kind_of_order_is_decided_in_this_method": false}, "notes_on_the_results": {"notes": ["The anisotropy is not settled, since the spins' response to spin–orbit coupling could not be solved.", "The remaining notes are on the crystal's structure and ground state.", "The magnetic order is undecided, since a rougher run with opposed spins, which are slight within the atomic spheres, ended near or below parallel spins and wasn't followed up. DFT often gives a metal weak moments that the real one lacks, so this one's may not be real."]}, "run_times": {"this_calculation": ["r²SCAN single point with force-theorem magnetic anisotropy, stopped by an error (4 atoms, 392 k-points, spin-polarised): 50 s on 16 vCPUs (AMD EPYC)."]}}